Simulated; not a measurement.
{"formula": "SrPt2O4", "space_group": "I4_1/a", "property": "plasma frequency and Fermi velocity", "method": {"name": "r²SCAN", "program": "The DFT code and BoltzTraP2 26.3.1", "known_error": "In our tests on 28 metals, its plasma frequencies missed the measured ones by 13% in the median and were mostly too high, most of all in the magnets Fe and FeSn, at 1.7 and 2.6 times the measured."}, "notes": ["BoltzTraP2 interpolated the bands from 1234 irreducible k-points. The sums over the Fermi surface are at 300 K, without spin–orbit coupling. The plasma frequency is Drude's, unscreened. All electrons are taken to have one mean free path λ, which isn't calculated. Correlations that make electrons heavier are left out."], "caution": "The crystal's structure or ground state is in some doubt; see the notes after the results.", "structure": {"origin_choice": 2, "cell": {"a": 5.99, "c": 10.421}, "sites": [["Sr", "4a", 0, 0.25, 0.125], ["Pt", "8d", 0, 0, 0.5], ["O", "16f", 0.1546, 0.0298, 0.3331]], "relaxed_in": "r²SCAN", "starting_structure": "a calculated one from the Alexandria database"}, "values": {"plasma_frequency_eV": 2.22, "rms_fermi_velocity_1e5_m_per_s": 2.29, "resistivity_times_mean_free_path_1e-16_ohm_m2": 25.1, "lowest_plasma_frequency_eV": 1.94, "highest_plasma_frequency_eV": 2.34, "resistivity_times_mean_free_path_along_best_axis_1e-16_ohm_m2": 24.5, "resistivity_times_mean_free_path_along_worst_axis_1e-16_ohm_m2": 26.5}, "ground_state": {"method": "r²SCAN", "program": "dft", "energy_above_hull_meV_per_atom": 36, "magnetic_order": "none"}, "notes_on_the_results": {"notes": ["The plasma frequency is 2.34 eV in the ab plane and 1.94 along c, with a root mean square of 2.22. On their own k-mesh, these sums have 0.48 states per eV and atom at the Fermi level.", "The resistivity times λ is 24.5 × 10⁻¹⁶ Ω m² in the ab plane and 26.5 along c, with a harmonic mean of 25.1.", "The remaining notes are on the crystal's structure and ground state.", "The crystal lies 36 meV per atom above another structure of this formula, one built by analogy with a form of PbPt₂O₄, in space group P-1."]}, "run_times": {"this_property": ["r²SCAN single point with band energies, 7 runs (14 atoms, 245 k-points): from 11 s (bands at 168 k-points) to 26 s (bands at 1,234 k-points) on 16 vCPUs (AMD EPYC), summing to 2.2 min.", "BoltzTraP2, band interpolation and Boltzmann transport, 4 runs (14 atoms, 5 bands): from 3 s (476 irreducible k-points) to 9 s (1,234 irreducible k-points) on 4 vCPUs (AMD EPYC), summing to 20 s.", "Together these used 36 vCPU-minutes."]}}